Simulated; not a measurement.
{"formula": "GdCu2O4", "space_group": "I4_1/a", "property": "a calculation that gave no result", "of": {"calculation": "magnetocrystalline anisotropy", "settings": {"functional": "r2SCAN", "self-consistent": true}}, "method": {"name": "magnetocrystalline anisotropy, for the crystal as relaxed in r²SCAN", "program": "dft"}, "notes": ["The remaining notes are on the crystal's structure and ground state.", "r²SCAN can choose the wrong magnetic order, or give one to a crystal that really has none."], "caution": "The crystal's structure or ground state is in some doubt; see the notes after the results.", "structure": {"origin_choice": 2, "cell": {"a": 5.692, "c": 9.613}, "sites": [["Gd", "4a", 0, 0.25, 0.125], ["Cu", "8d", 0, 0, 0.5], ["O", "16f", 0.145, 0.0365, 0.3238]], "relaxed_in": "r²SCAN", "starting_structure": "a calculated one from the Alexandria database"}, "ground_state": {"method": "r²SCAN", "program": "dft", "energy_above_hull_meV_per_atom": 0, "magnetic_order": "antiferromagnetic", "kind_of_order_is_decided_in_this_method": false}, "notes_on_the_results": {"notes": ["The anisotropy is not settled, since the spins' response to spin–orbit coupling comes out unstable. An unstable response may be the method's fault, or the calculated collinear order may be no minimum.", "The remaining notes are on the crystal's structure and ground state.", "The magnetic order is undecided, since the runs disagree on how the lowest states rank.", "In its magnetic order, a distortion strains the crystal by up to 1.7% and shifts atoms by up to 0.05 Å, which is averaged out in the structure that is given.", "Without a U, the gap in r²SCAN of a compound with moments on an open d shell can be several times too narrow."]}, "run_times": {"this_calculation": ["r²SCAN single point with force-theorem magnetic anisotropy, stopped by an error, 3 runs (14 atoms, 5×5×5 k-mesh, spin-polarised): 83 s to 2.7 min each on 16 vCPUs (AMD EPYC), summing to 5.9 min."]}}